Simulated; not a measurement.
{"material": "amorphous SiO₂/largely crystalline HfO₂ with an oxide layer of P", "family": "dipole layers between amorphous silica and largely crystalline hafnia", "design": {"dopant": "P", "codopant": null, "share": 50}, "added_cations_1e14_per_cm2": {"P": 7.26}, "method": "Learned potentials made this structure. NEP89 quenched the two films, and PET-MAD relaxed them, and then, with every mass set to 25 u, melted the middle of the stack at 5000 K, held it at 3200 K for 4.5 ps, cooled it to 1400 K in 9 ps and then to 100 K, and relaxed it. r²SCAN at 500 eV (PAW, Γ point, dipole correction) then relaxed it for up to 12 steps, towards 0.12 eV/Å. Atoms tagged 0 stayed where the potentials put them, and those tagged 2 moved as one body. The undoped stacks' and crystalline oxides' values were calculated beforehand in the DFT code, with the same PAW files. A threshold shift is the vacuum step of a blank, which is the same stack with a layer of HfO₂, less this stack's. In trials with P alone, no chain of bonds joined the silica to the hafnia in 3 of 16 cells. The shift of such a cell is that of two separate faces with the oxide between them, and not of a bonded gate stack.", "check_against_measurements": "This method missed its check: for six elements, differences between mean shifts were 0.32 V off, where 0.25 was allowed and predicting no change gives 0.44. That supports a large change's direction, and not its size. The other quantities are unchecked. No measured shift was compared for P.", "limits": "There is no silicon channel, gate metal or fixed charge, and the layer was put at the interface by hand. The potentials have no explicit long-range electrostatics. PET-MAD's energies favour large dipoles more than r²SCAN's do, so it probably exaggerates differences between layers. The slab's free faces can set its gap. The melt's height is fixed by an assumed volume for each oxide, which the added thickness mostly repeats.", "note": "This is one small glass. Its step scatters from glass to glass by 0.6 to 1.2 V, depending on the layer, so only the mean of many is a prediction. A state's shares are as the DFT code divides it among the atoms, and another division would give other shares.", "zero_of_the_shifts": "The blank only adds HfO₂ to HfO₂, which should shift nothing, yet its vacuum step lies 0.26 ± 0.05 V from that of the stack with no layer, for an unknown cause. So the zero of these shifts is unsure by about that much, and those from the blank were mostly more negative than the measured ones.", "threshold_shift_of_all_cells_V": {"mean": -0.386, "standard_error": 0.126, "cells": 123, "mean_from_the_stack_with_no_layer": -0.117}, "r2SCAN": {"vacuum_step_hafnia_less_silica_eV": -2.537, "slab_gap_eV": 2.325, "highest_filled_state_shares": {"O": 0.96, "Si": 0.01, "Hf": 0.0, "P": 0.04}, "lowest_empty_state_shares": {"O": 0.39, "Si": 0.0, "Hf": 0.61, "P": 0.0}, "threshold_shift_V": 1.155, "largest_force_left_eV_per_angstrom": 0.615, "dopants": {"P": {"effective_coordination_number": 3.8, "oxygen_bond_angstrom": 1.535, "share_of_its_oxygens_on_Si": 0.07, "share_of_its_oxygens_on_Hf": 0.63}}, "Si_O_Si_bridges": 47, "oxygens_on_one_Si": 2, "O_O_bonds": 0}, "structure_from_the_learned_potentials": {"cell_angstrom": [10.5, 10.5, 30.0], "elements": "O O O O O O O O Si O Si O O O Si O Si O O Si O Si O O Si Si Si O O O Si O O O Si O Si O O O Si O O O O O O O O Si Si Si Si O Si O O O O Si O O Si O Si O Si O O O Si Si Hf O O Hf Hf O O O O Hf O O O O O Hf O Hf O O O O Hf O O Hf O Hf O Hf O O O O O O Hf O O O O Hf Hf Hf O Hf O O Hf O O O Hf O Hf O O O Hf Hf O O Hf O Hf O O O Hf O Hf O O O O O P O P O O P P O P O O O O O O P O O P O P O O O", "tags": "0010101011011011001010000001111001010101011010001010001011110011101010112121222212122121111211212112121222112222121121221121221221221121111212111111111111111111111111111111", "positions_angstrom": [[5.346, 7.885, 5.351], [6.791, 5.822, 5.752], [6.033, 0.192, 9.798], [0.037, 2.566, 6.567], [6.504, 6.395, 11.864], [3.437, 4.273, 7.986], [8.901, 5.376, 11.954], [1.665, 0.792, 5.599], [3.68, 9.077, 11.182], [7.643, 2.024, 10.339], [1.586, 2.216, 6.361], [7.333, 4.92, 9.851], [0.304, 8.856, 10.341], [2.336, 8.826, 7.097], [7.532, 0.677, 9.388], [2.085, 3.195, 10.138], [7.77, 0.373, 6.2], [4.191, 5.452, 5.727], [6.968, 3.7, 12.235], [1.474, 7.513, 7.574], [5.309, 1.801, 11.666], [8.383, 5.905, 6.021], [7.542, 0.557, 7.795], [5.347, 9.317, 7.547], [9.937, 8.491, 5.811], [5.214, 8.133, 8.662], [2.143, 9.734, 5.736], [0.297, 3.57, 11.816], [5.055, 8.624, 11.931], [3.98, 8.356, 9.643], [10.176, 10.283, 10.703], [5.153, 6.782, 7.747], [8.458, 3.424, 7.886], [0.989, 5.236, 16.745], [2.932, 2.97, 8.801], [3.537, 0.1, 10.555], [5.375, 6.476, 6.15], [7.571, 8.836, 12.079], [8.534, 5.994, 7.646], [2.429, 8.121, 11.552], [9.028, 3.075, 6.388], [7.5, 0.987, 12.819], [9.917, 4.803, 9.594], [8.937, 9.77, 5.9], [0.718, 6.261, 11.357], [9.098, 7.178, 5.274], [3.725, 9.862, 5.295], [1.899, 6.135, 6.794], [8.843, 10.335, 9.792], [8.52, 4.809, 8.756], [6.398, 7.953, 11.356], [2.922, 4.879, 6.555], [5.168, 9.394, 5.919], [10.449, 7.977, 7.265], [8.292, 10.063, 12.828], [0.84, 8.941, 5.032], [6.494, 7.975, 9.719], [0.603, 1.113, 10.579], [9.751, 10.287, 12.249], [1.304, 2.386, 11.322], [6.382, 10.398, 5.486], [2.355, 1.893, 7.747], [1.271, 7.578, 10.598], [4.334, 2.261, 9.28], [6.882, 2.139, 11.801], [8.192, 1.866, 5.692], [4.758, 1.098, 10.304], [2.261, 3.598, 5.763], [1.654, 7.103, 9.106], [8.988, 4.465, 5.536], [10.263, 4.978, 11.18], [7.383, 5.092, 11.481], [3.846, 2.47, 24.543], [4.492, 0.772, 17.297], [2.557, 4.223, 24.913], [8.508, 0.301, 18.217], [1.18, 4.222, 23.443], [0.058, 9.472, 23.146], [7.838, 5.965, 22.952], [7.832, 9.467, 22.952], [8.725, 4.095, 17.376], [3.843, 9.47, 24.544], [2.059, 1.115, 16.869], [5.311, 5.971, 23.145], [4.997, 7.72, 24.964], [9.463, 3.622, 20.052], [2.584, 9.47, 22.96], [8.133, 2.512, 20.852], [3.525, 4.054, 21.064], [2.291, 5.817, 20.785], [8.718, 9.516, 14.34], [7.802, 7.719, 24.904], [8.937, 0.75, 20.252], [6.729, 3.981, 21.274], [1.18, 7.723, 23.445], [5.032, 8.005, 15.474], [2.552, 0.72, 24.915], [5.167, 0.892, 19.317], [5.055, 3.042, 18.934], [3.848, 5.97, 24.541], [9.797, 6.431, 18.866], [6.432, 4.222, 23.438], [6.519, 0.821, 21.196], [10.243, 7.723, 24.968], [4.999, 4.221, 24.966], [2.554, 7.723, 24.916], [5.864, 5.553, 18.645], [1.338, 0.721, 21.368], [9.091, 9.47, 24.536], [2.588, 5.974, 22.96], [0.061, 2.473, 23.147], [5.307, 9.472, 23.148], [3.552, 1.229, 20.361], [9.093, 2.471, 24.536], [5.424, 7.719, 19.265], [2.584, 9.686, 20.834], [4.994, 0.722, 24.968], [2.049, 2.622, 20.736], [7.801, 0.723, 24.901], [10.241, 0.721, 24.965], [5.115, 4.272, 17.205], [6.726, 10.009, 19.012], [7.804, 4.224, 24.914], [6.628, 7.926, 20.936], [6.424, 0.722, 23.436], [7.835, 2.479, 22.953], [7.732, 9.594, 20.819], [0.064, 5.973, 23.152], [10.246, 4.22, 24.967], [1.699, 4.501, 19.276], [1.178, 0.722, 23.443], [9.093, 5.969, 24.539], [1.086, 4.269, 21.493], [1.765, 7.091, 18.218], [6.427, 7.722, 23.435], [9.091, 8.983, 19.309], [5.21, 4.587, 20.246], [4.177, 6.474, 20.315], [4.398, 9.412, 19.99], [2.586, 2.468, 22.961], [10.453, 8.111, 18.183], [5.308, 2.472, 23.147], [10.338, 4.614, 18.568], [1.803, 9.89, 18.868], [1.681, 7.813, 21.118], [6.619, 3.092, 16.475], [7.5, 2.182, 18.663], [2.715, 6.961, 15.904], [6.236, 7.176, 16.103], [7.464, 7.61, 15.204], [8.478, 8.776, 15.634], [8.732, 1.694, 16.671], [3.524, 1.215, 14.799], [3.649, 8.241, 16.285], [1.244, 0.616, 18.102], [7.833, 9.707, 16.616], [7.906, 2.837, 17.223], [9.694, 8.1, 16.271], [2.269, 1.9, 12.565], [1.122, 0.444, 14.282], [3.208, 10.067, 12.936], [10.463, 10.469, 17.543], [3.719, 2.969, 16.449], [2.188, 6.068, 17.121], [5.925, 5.723, 15.896], [3.441, 5.34, 17.539], [3.519, 1.471, 16.315], [1.037, 1.856, 18.948], [2.394, 0.636, 13.589], [6.596, 7.62, 17.491], [2.922, 9.425, 15.884], [4.081, 8.077, 17.727]]}, "structure_after_r2SCAN": {"cell_angstrom": [10.5, 10.5, 30.0], "elements": "O O O O O O O O Si O Si O O O Si O Si O O Si O Si O O Si Si Si O O O Si O O O Si O Si O O O Si O O O O O O O O Si Si Si Si O Si O O O O Si O O Si O Si O Si O O O Si Si Hf O O Hf Hf O O O O Hf O O O O O Hf O Hf O O O O Hf O O Hf O Hf O Hf O O O O O O Hf O O O O Hf Hf Hf O Hf O O Hf O O O Hf O Hf O O O Hf Hf O O Hf O Hf O O O Hf O Hf O O O O O P O P O O P P O P O O O O O O P O O P O P O O O", "tags": "0010101011011011001010000001111001010101011010001010001011110011101010112121222212122121111211212112121222112222121121221121221221221121111212111111111111111111111111111111", "positions_angstrom": [[5.346, 7.885, 5.351], [6.791, 5.822, 5.752], [5.915, 0.207, 9.798], [0.037, 2.566, 6.567], [6.343, 6.406, 11.852], [3.437, 4.273, 7.986], [8.766, 5.536, 11.935], [1.665, 0.792, 5.599], [3.631, 8.976, 10.994], [7.489, 2.102, 10.24], [1.586, 2.216, 6.361], [7.296, 4.954, 9.818], [0.314, 9.047, 10.218], [2.336, 8.826, 7.097], [7.418, 0.696, 9.386], [1.873, 3.257, 9.969], [7.77, 0.373, 6.2], [4.191, 5.452, 5.727], [6.906, 3.76, 12.19], [1.474, 7.513, 7.574], [5.294, 1.781, 11.759], [8.383, 5.905, 6.021], [7.542, 0.557, 7.795], [5.347, 9.317, 7.547], [9.937, 8.491, 5.811], [5.214, 8.133, 8.662], [2.143, 9.734, 5.736], [0.191, 3.777, 11.807], [4.889, 8.608, 11.936], [3.898, 8.348, 9.529], [10.041, 10.328, 10.801], [5.153, 6.782, 7.747], [8.458, 3.424, 7.886], [-0.434, 6.361, 16.615], [2.932, 2.97, 8.801], [3.484, 0.077, 10.757], [5.375, 6.476, 6.15], [7.369, 8.876, 12.246], [8.534, 5.994, 7.646], [2.35, 8.191, 11.519], [9.028, 3.075, 6.388], [7.591, 1.108, 12.707], [9.887, 4.902, 9.605], [8.937, 9.77, 5.9], [0.538, 6.469, 11.384], [9.098, 7.178, 5.274], [3.725, 9.862, 5.295], [1.899, 6.135, 6.794], [8.644, 10.345, 9.98], [8.52, 4.809, 8.756], [6.29, 7.981, 11.428], [2.922, 4.879, 6.555], [5.168, 9.394, 5.919], [10.449, 7.977, 7.265], [8.18, 10.115, 12.89], [0.84, 8.941, 5.032], [6.417, 8.033, 9.79], [0.303, 1.258, 10.701], [9.681, 9.984, 12.347], [1.109, 2.577, 11.226], [6.382, 10.398, 5.486], [2.355, 1.893, 7.747], [1.154, 7.705, 10.565], [4.243, 2.27, 9.434], [6.849, 2.208, 11.753], [8.192, 1.866, 5.692], [4.686, 1.094, 10.429], [2.261, 3.598, 5.763], [1.596, 7.135, 9.124], [8.988, 4.465, 5.536], [10.14, 5.158, 11.189], [7.283, 5.153, 11.44], [2.367, 3.696, 24.348], [3.237, 1.786, 17.319], [1.078, 5.45, 24.718], [7.256, 1.394, 18.078], [-0.298, 5.448, 23.249], [-1.42, 10.699, 22.952], [6.359, 7.192, 22.758], [6.354, 10.694, 22.757], [7.266, 5.308, 17.343], [2.364, 10.696, 24.349], [0.853, 2.158, 16.663], [3.833, 7.198, 22.951], [3.518, 8.947, 24.77], [8.13, 4.654, 19.852], [1.106, 10.697, 22.766], [6.717, 3.677, 20.67], [2.026, 5.262, 20.873], [0.756, 6.993, 20.431], [8.29, 9.83, 14.531], [6.324, 8.945, 24.71], [7.56, 1.906, 20.142], [5.307, 5.178, 21.086], [-0.299, 8.95, 23.25], [3.781, 9.077, 15.438], [1.073, 1.947, 24.72], [3.86, 2.032, 19.255], [3.696, 4.16, 18.813], [2.37, 7.196, 24.346], [8.936, 7.471, 19.387], [4.953, 5.448, 23.244], [5.114, 2.02, 21.028], [8.764, 8.949, 24.774], [3.52, 5.447, 24.771], [1.076, 8.95, 24.722], [4.417, 6.676, 18.513], [-0.104, 1.927, 21.176], [7.612, 10.696, 24.341], [1.109, 7.2, 22.765], [-1.418, 3.699, 22.952], [3.828, 10.699, 22.954], [2.144, 2.408, 20.208], [7.614, 3.698, 24.342], [4.041, 8.832, 19.177], [1.266, 10.986, 20.682], [3.516, 1.948, 24.773], [0.595, 3.822, 20.489], [6.322, 1.95, 24.706], [8.762, 1.948, 24.77], [3.82, 5.314, 17.044], [5.448, 11.148, 18.847], [6.325, 5.45, 24.719], [5.208, 9.1, 20.877], [4.945, 1.949, 23.241], [6.356, 3.706, 22.758], [6.361, 10.744, 20.666], [-1.415, 7.2, 22.957], [8.767, 5.446, 24.772], [0.317, 5.376, 19.042], [-0.301, 1.948, 23.248], [7.614, 7.196, 24.344], [-0.378, 5.504, 21.285], [0.604, 7.965, 18.206], [4.948, 8.948, 23.24], [7.811, 10.102, 19.345], [3.741, 5.733, 20.097], [2.714, 7.635, 20.166], [3.086, 10.596, 19.879], [1.108, 3.695, 22.767], [9.455, 9.254, 18.676], [3.83, 3.699, 22.953], [8.966, 5.771, 18.439], [0.549, 10.968, 18.696], [0.144, 9.141, 20.661], [5.335, 4.119, 16.308], [6.119, 3.281, 18.538], [1.434, 7.962, 15.802], [4.994, 8.264, 16.088], [6.313, 8.593, 15.278], [7.521, 9.538, 15.817], [7.55, 2.899, 16.664], [2.707, 1.919, 14.829], [2.349, 9.247, 16.195], [-0.015, 1.672, 17.86], [6.838, 10.751, 16.418], [6.584, 3.971, 17.138], [8.416, 8.834, 16.851], [2.213, 2.188, 12.361], [0.376, 1.471, 13.909], [2.415, 10.367, 13.324], [9.211, 11.467, 17.388], [2.55, 3.918, 16.215], [0.86, 7.047, 16.97], [4.658, 6.814, 15.86], [2.04, 6.17, 17.284], [2.386, 2.418, 16.21], [-0.292, 2.892, 18.697], [1.774, 1.177, 13.549], [5.306, 8.75, 17.481], [1.546, 10.417, 15.928], [2.762, 9.066, 17.644]]}, "run_times": ["melt and quench of 2 cells with the learned potential PET-MAD, 64 runs (172 atoms): 2,562 to 6,478 s each on 4 vCPUs (AMD EPYC, Intel Xeon).", "r²SCAN relaxation, 127 runs (172 atoms): 106 to 929 s each on 16 vCPUs (AMD EPYC, Intel Xeon).", "HSE06 single point, 4 runs (172 atoms): 365 to 768 s each on 16 vCPUs (AMD EPYC, Intel Xeon)."]}